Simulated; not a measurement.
{"material": "amorphous Si₃N₄ on monolayer WS₂", "family": "amorphous insulators on monolayer channels", "design": {"channel": "WS2", "host": "Si", "guest": "Si", "share": 0.3, "nitrogen": 1}, "what": "one periodic stack of amorphous Si₃N₄ and monolayer WS₂, with two interfaces", "formula": "W12H8N88S24Si64", "method": "A stack is periodic, with one perfect trigonal prismatic sheet of 12 formula units between the two faces of a film of the insulator. The film was melted and quenched alone by the learned potential PET-MAD, with every mass set to 25 u, and four hydrogens on each face, which extra anions balance (two H₂O in an oxide). Restraints kept it within 21 Å, the anions apart, and each hydrogen on an anion near its face. That potential, with D3's dispersion, laid the sheet on the film and set the stack's height. Then r²SCAN+rVV10 relaxed its atoms for up to about eight steps at Γ, and r²SCAN at one other k-point lined up the sheet and the film's middle by the potentials at their atoms. The insulator's edges are medians over 4 cells of the glass alone, which PET-MAD quenched and r²SCAN relaxed. They are from PBE0 with 1/ε∞ of exact exchange, in one snapshot of PET-MAD's zero-point and 300 K vibrations. The sheet is cut from the 2H crystal, as r²SCAN+rVV10 relaxes that. Its edges are the free sheet's in HSE06, each moved as spin–orbit coupling moves r²SCAN's. The code is our DFT code, but for the crystal, the spin–orbit shifts and the glass's ε∞, which are VASP's.", "check_against_measurements": {"summary": "This method failed its check, against 20 barriers for holes by photoemission on MoS₂ and WS₂ of one or more layers. A change of insulator was 1.31 eV off (root mean square), where 0.5 was allowed and predicting no change gives 1.28. The values were 1.0 eV off, and the worst, one each of TiO₂ and ZnO, 2.5 eV. Three changes of channel on silica were 0.95 eV off, against 0.57. Six conduction edges by internal photoemission were from 0.4 eV too low to 1.4 eV too high. These figures are from before hydrogen was tethered to the anions in the melt. The channel's gap, which the barrier for electrons subtracts, is unchecked, as are the density, the permittivity and the bonds.", "properties": {}}, "caveats": ["The barriers rest on the dipoles of the film's faces, which the potential and the assumed amount of hydrogen set, and the standard errors leave that out. The potential feels no long-range field, and nothing keeps a film unpolarised. So a stack's barriers are for the film's middle, between faces whose own can differ by 2 eV. An insulator that is grown on a sheet may meet it quite differently, and its screening of the sheet's gap isn't included.", "A stack has a gap if r²SCAN gives it over 0.3 eV at its one k-point. The others are averaged in, and the mean is unsound if they are the majority.", "By our own rule, a cell is partly crystallised if its cations' strongest Bragg peak is over half a perfect crystal's. Glassy ones have 0.15 to 0.4 of it, and some lie between.", "The hybrid's gaps of these glasses can miss those of real films by about 2 eV either way. Silica's is 9.9 eV against a measured 8.9 (Afanas'ev and Stesmans, 2000).", "The quick quench leaves defects in some films, such as molecules of water, or silicon with under four anions."], "this_stack": {"electron_barrier_ev": 1.928, "hole_barrier_ev": 0.637, "r2scan_gap_at_one_k_point_ev": 1.534}, "mean_of_all_stacks": {"electron_barrier_ev": 1.307, "hole_barrier_ev": 1.258, "percent_with_a_gap": 62.5}, "partly_crystallised": false, "strongest_bragg_peak_of_the_cations": 0.275, "closest_pair_across_without_hydrogen": {"atoms": "S–N", "angstrom": 3.07}, "hydrogens_on_no_anion": 0, "oxygens_with_two_or_more_hydrogens": 0, "silicons_with_under_four_anions": 5, "quench_ps": 13.8, "structure_from_learned_potential": {"lattice_angstrom": [[10.97, 0.0, 0.0], [-5.485, 9.5, 0.0], [0.0, 0.0, 25.83]], "sites_fractional": [["W", 0.1467, 0.6597, 0.0666], ["S", 0.8153, 0.3283, 0.0058], ["S", 0.8124, 0.3244, 0.1271], ["W", 0.3134, 0.9936, 0.0664], ["S", 0.9784, 0.6573, 0.0069], ["S", 0.9806, 0.6611, 0.1273], ["W", 0.1465, 0.1597, 0.0677], ["S", 0.8134, 0.8247, 0.0056], ["S", 0.815, 0.827, 0.1266], ["W", 0.3138, 0.494, 0.0676], ["S", 0.9824, 0.1608, 0.0059], ["S", 0.9781, 0.1585, 0.1275], ["W", 0.4789, 0.826, 0.0657], ["S", 0.1476, 0.4931, 0.0063], ["S", 0.1467, 0.4937, 0.1274], ["W", 0.4796, 0.3261, 0.0677], ["S", 0.1468, 0.9947, 0.0064], ["S", 0.1471, 0.9927, 0.1278], ["W", 0.6471, 0.66, 0.0672], ["S", 0.3128, 0.3272, 0.0078], ["S", 0.3135, 0.3273, 0.1286], ["W", 0.8144, 0.9928, 0.0656], ["S", 0.4797, 0.6585, 0.0065], ["S", 0.4813, 0.6625, 0.1275], ["W", 0.6467, 0.1612, 0.0654], ["S", 0.3119, 0.826, 0.0053], ["S", 0.3138, 0.8272, 0.1269], ["W", 0.8135, 0.4923, 0.0676], ["S", 0.4791, 0.1612, 0.0056], ["S", 0.4809, 0.1591, 0.1271], ["W", 0.9807, 0.8267, 0.0664], ["S", 0.6469, 0.4918, 0.0078], ["S", 0.6471, 0.4938, 0.1282], ["W", 0.9804, 0.3262, 0.0667], ["S", 0.6471, 0.9929, 0.0049], ["S", 0.646, 0.9948, 0.1244], ["Si", 0.9779, 0.1569, 0.6177], ["Si", 0.4217, 0.8904, 0.6256], ["N", 0.0814, 0.8821, 0.3536], ["N", 0.8445, 0.986, 0.6292], ["N", 0.5559, 0.4068, 0.4473], ["N", 0.618, 0.226, 0.6771], ["N", 0.8238, 0.3264, 0.7875], ["Si", 0.4963, 0.6849, 0.6649], ["Si", 0.1707, 0.2761, 0.5123], ["Si", 0.0879, 0.5405, 0.2881], ["N", 0.1197, 0.9446, 0.7184], ["Si", 0.5078, 0.6822, 0.7809], ["N", 0.2437, 0.7015, 0.2903], ["N", 0.5872, 0.8669, 0.4223], ["Si", 0.7467, 0.3874, 0.5478], ["N", 0.6165, 0.2794, 0.8583], ["Si", 0.4403, 0.5032, 0.8798], ["N", 0.8011, 0.1365, 0.7127], ["N", 0.4434, 0.6018, 0.4649], ["N", 0.3748, 0.6482, 0.371], ["Si", 0.6063, 0.3604, 0.2911], ["N", 0.8517, 0.4372, 0.6894], ["N", 0.2872, 0.734, 0.4623], ["Si", 0.8387, 0.447, 0.2727], ["Si", 0.9468, 0.0679, 0.4272], ["N", 0.8549, 0.3315, 0.5261], ["N", 0.8302, 0.0864, 0.465], ["Si", 0.4897, 0.3879, 0.7859], ["Si", 0.493, 0.0954, 0.5331], ["N", 0.8331, 0.1065, 0.8155], ["N", 0.8553, 0.6105, 0.4053], ["N", 0.4111, 0.9682, 0.8563], ["N", 0.9477, 0.8949, 0.2597], ["N", 0.1091, 0.1407, 0.462], ["Si", 0.2318, 0.8916, 0.8701], ["N", 0.5736, 0.0652, 0.7839], ["Si", 0.8359, 0.9475, 0.2726], ["N", 0.9951, 0.328, 0.8777], ["Si", 0.6776, 0.3928, 0.6984], ["N", 0.5787, 0.3708, 0.3559], ["Si", 0.1998, 0.8227, 0.4922], ["Si", 0.9966, 0.694, 0.8487], ["Si", 0.2536, 0.0996, 0.4736], ["N", 0.6182, 0.8333, 0.8182], ["N", 0.1998, 0.0335, 0.8649], ["Si", 0.4996, 0.3752, 0.5107], ["N", 0.867, 0.8884, 0.4118], ["N", 0.8788, 0.1318, 0.2859], ["Si", 0.4944, 0.8982, 0.8123], ["N", 0.5819, 0.6879, 0.7218], ["Si", 0.0208, 0.9187, 0.8686], ["Si", 0.1757, 0.4223, 0.856], ["Si", 0.4413, 0.2999, 0.3988], ["N", 0.126, 0.4923, 0.8036], ["N", 0.0538, 0.8014, 0.9033], ["N", 0.4521, 0.2931, 0.2549], ["N", 0.7319, 0.5103, 0.2673], ["N", 0.9822, 0.4901, 0.2359], ["N", 0.3387, 0.3814, 0.3898], ["N", 0.1672, 0.7458, 0.8318], ["N", 0.3358, 0.1777, 0.6592], ["N", 0.6205, 0.4859, 0.6653], ["N", 0.914, 0.9881, 0.8693], ["Si", 0.7049, 0.1128, 0.2865], ["N", 0.4597, 0.5147, 0.8058], ["Si", 0.51, 0.6429, 0.5259], ["N", 0.701, 0.2622, 0.2826], ["Si", 0.9643, 0.6136, 0.6926], ["Si", 0.4472, 0.5616, 0.4032], ["Si", 0.0855, 0.9543, 0.2958], ["N", 0.0704, 0.7248, 0.5306], ["N", 0.6382, 0.8288, 0.5343], ["N", 0.3616, 0.9391, 0.6803], ["N", 0.1554, 0.1529, 0.2933], ["Si", 0.0569, 0.24, 0.3122], ["N", 0.3246, 0.1271, 0.4093], ["Si", 0.7378, 0.4009, 0.8149], ["Si", 0.9661, 0.8009, 0.4054], ["N", 0.6477, 0.4229, 0.764], ["N", 0.0589, 0.7329, 0.6444], ["Si", 0.4023, 0.7948, 0.4081], ["N", 0.0641, 0.2509, 0.5632], ["Si", 0.6624, 0.5506, 0.6011], ["N", 0.3123, 0.5367, 0.8895], ["N", 0.2695, 0.9929, 0.2812], ["N", 0.6141, 0.0771, 0.4952], ["Si", 0.9791, 0.3547, 0.5716], ["N", 0.9501, 0.8017, 0.8147], ["N", 0.0576, 0.1495, 0.6764], ["Si", 0.2769, 0.2058, 0.8507], ["Si", 0.799, 0.9396, 0.8134], ["N", 0.5282, 0.9524, 0.2854], ["Si", 0.695, 0.8172, 0.3852], ["Si", 0.9607, 0.4142, 0.829], ["N", 0.6715, 0.7056, 0.6276], ["N", 0.3949, 0.3313, 0.893], ["Si", 0.9755, 0.1694, 0.8556], ["Si", 0.2032, 0.663, 0.7831], ["N", 0.8163, 0.3265, 0.4219], ["N", 0.0883, 0.5172, 0.5912], ["Si", 0.1753, 0.3032, 0.4177], ["Si", 0.316, 0.5943, 0.3095], ["Si", 0.7009, 0.6539, 0.6909], ["N", 0.8599, 0.6898, 0.7154], ["Si", 0.6716, 0.5181, 0.3998], ["Si", 0.8797, 0.0388, 0.698], ["N", 0.5735, 0.2801, 0.5345], ["Si", 0.347, 0.8869, 0.303], ["N", 0.8886, 0.2505, 0.6225], ["Si", 0.5794, 0.8223, 0.2761], ["N", 0.6122, 0.6097, 0.8971], ["N", 0.0337, 0.2045, 0.3789], ["N", 0.4831, 0.0512, 0.5968], ["Si", 0.6881, 0.8625, 0.6019], ["Si", 0.1073, 0.6878, 0.5875], ["Si", 0.8872, 0.4712, 0.3901], ["N", 0.3233, 0.0069, 0.5054], ["N", 0.9505, 0.4939, 0.3299], ["Si", 0.2352, 0.9516, 0.3902], ["N", 0.7011, 0.8955, 0.2293], ["Si", 0.795, 0.2597, 0.6721], ["N", 0.8667, 0.9345, 0.7502], ["N", 0.3209, 0.2612, 0.5107], ["N", 0.2878, 0.7564, 0.5971], ["N", 0.1657, 0.4006, 0.4694], ["N", 0.1541, 0.253, 0.8385], ["N", 0.6205, 0.6368, 0.3868], ["Si", 0.7523, 0.1557, 0.7733], ["Si", 0.2832, 0.5797, 0.4855], ["N", 0.4588, 0.6464, 0.2704], ["N", 0.3379, 0.576, 0.5472], ["N", 0.8869, 0.5201, 0.847], ["Si", 0.4465, 0.1137, 0.6549], ["N", 0.3365, 0.5589, 0.6555], ["Si", 0.1858, 0.8379, 0.6917], ["Si", 0.957, 0.8432, 0.7503], ["N", 0.3938, 0.2153, 0.8005], ["N", 0.1183, 0.6862, 0.7309], ["Si", 0.6586, 0.9497, 0.4818], ["N", 0.7078, 0.8664, 0.3225], ["N", 0.3482, 0.8948, 0.3711], ["N", 0.5584, 0.5249, 0.5474], ["N", 0.5504, 0.8493, 0.6385], ["N", 0.3842, 0.7399, 0.7804], ["N", 0.1611, 0.4299, 0.3011], ["Si", 0.4937, 0.1318, 0.8244], ["N", 0.1239, 0.878, 0.4438], ["Si", 0.1803, 0.0999, 0.6848], ["Si", 0.3017, 0.1596, 0.2729], ["N", 0.7945, 0.5254, 0.5823], ["Si", 0.2666, 0.5905, 0.6036], ["Si", 0.7833, 0.2177, 0.4724], ["H", 0.0014, 0.5214, 0.1989], ["H", 0.453, 0.3716, 0.2336], ["H", 0.442, 0.613, 0.2329], ["H", 0.6997, 0.9098, 0.1911], ["H", 0.6507, 0.582, 0.9277], ["H", 0.4777, 0.3171, 0.9008], ["H", 0.6687, 0.2631, 0.8877], ["H", 0.6495, 0.7146, 0.8978]]}, "structure_after_r2scan": {"lattice_angstrom": [[10.97, 0.0, 0.0], [-5.485, 9.5, 0.0], [0.0, 0.0, 25.83]], "sites_fractional": [["W", 0.1034, 0.6401, 0.0642], ["S", 0.7711, 0.3084, 0.004], ["S", 0.7704, 0.3054, 0.1261], ["W", 0.2703, 0.9735, 0.0646], ["S", 0.9346, 0.6388, 0.0046], ["S", 0.9383, 0.6408, 0.1262], ["W", 0.1035, 0.1405, 0.066], ["S", 0.7711, 0.8067, 0.0047], ["S", 0.7709, 0.807, 0.1262], ["W", 0.2715, 0.4738, 0.0646], ["S", 0.9377, 0.1401, 0.0043], ["S", 0.9362, 0.1406, 0.1261], ["W", 0.4363, 0.8062, 0.0641], ["S", 0.1046, 0.4733, 0.0035], ["S", 0.1055, 0.4737, 0.1244], ["W", 0.4355, 0.3056, 0.0657], ["S", 0.1028, 0.9749, 0.0049], ["S", 0.105, 0.9736, 0.1263], ["W", 0.6041, 0.6402, 0.0657], ["S", 0.2691, 0.3057, 0.0047], ["S", 0.2704, 0.3077, 0.1266], ["W", 0.7706, 0.9735, 0.0649], ["S", 0.4387, 0.6398, 0.0041], ["S", 0.4371, 0.6411, 0.1257], ["W", 0.6036, 0.1413, 0.0643], ["S", 0.2701, 0.8068, 0.0033], ["S", 0.27, 0.8062, 0.1251], ["W", 0.7709, 0.4731, 0.0662], ["S", 0.4364, 0.141, 0.0038], ["S", 0.4366, 0.1389, 0.1257], ["W", 0.9376, 0.8069, 0.0655], ["S", 0.6036, 0.4715, 0.0061], ["S", 0.6029, 0.4727, 0.1267], ["W", 0.9372, 0.3068, 0.0647], ["S", 0.6043, 0.9739, 0.0035], ["S", 0.6011, 0.9737, 0.1241], ["Si", 0.9901, 0.1622, 0.6189], ["Si", 0.4324, 0.8951, 0.6252], ["N", 0.0864, 0.8865, 0.3531], ["N", 0.8562, 0.9914, 0.6293], ["N", 0.5666, 0.411, 0.4457], ["N", 0.6299, 0.2297, 0.6776], ["N", 0.8317, 0.3271, 0.788], ["Si", 0.5063, 0.6903, 0.6654], ["Si", 0.1833, 0.2822, 0.5131], ["Si", 0.0947, 0.5396, 0.2886], ["N", 0.132, 0.9484, 0.72], ["Si", 0.517, 0.6846, 0.7812], ["N", 0.2474, 0.7017, 0.2909], ["N", 0.5957, 0.8706, 0.4227], ["Si", 0.758, 0.3908, 0.5482], ["N", 0.6255, 0.2811, 0.8588], ["Si", 0.4497, 0.5076, 0.8799], ["N", 0.8103, 0.1378, 0.713], ["N", 0.4545, 0.6065, 0.465], ["N", 0.3868, 0.6552, 0.3707], ["Si", 0.6146, 0.3596, 0.2886], ["N", 0.8627, 0.4411, 0.6905], ["N", 0.2969, 0.7378, 0.4632], ["Si", 0.8458, 0.4418, 0.2705], ["Si", 0.9574, 0.0719, 0.4282], ["N", 0.865, 0.3332, 0.5267], ["N", 0.8394, 0.0893, 0.4654], ["Si", 0.4962, 0.3889, 0.7857], ["Si", 0.5027, 0.1, 0.5333], ["N", 0.842, 0.1078, 0.8159], ["N", 0.8645, 0.6124, 0.4035], ["N", 0.4212, 0.9701, 0.8577], ["N", 0.9494, 0.903, 0.2594], ["N", 0.1194, 0.1442, 0.4636], ["Si", 0.2419, 0.8936, 0.8716], ["N", 0.5821, 0.0668, 0.7847], ["Si", 0.851, 0.9691, 0.2762], ["N", 0.0024, 0.3289, 0.8783], ["Si", 0.6879, 0.3963, 0.6991], ["N", 0.5875, 0.3735, 0.3538], ["Si", 0.208, 0.8274, 0.4924], ["Si", 0.0066, 0.6954, 0.8497], ["Si", 0.2654, 0.1071, 0.4739], ["N", 0.628, 0.836, 0.8184], ["N", 0.2113, 0.0369, 0.8689], ["Si", 0.5135, 0.3816, 0.5095], ["N", 0.876, 0.8923, 0.412], ["N", 0.899, 0.1482, 0.288], ["Si", 0.5039, 0.9003, 0.8133], ["N", 0.5922, 0.6924, 0.7221], ["Si", 0.0318, 0.922, 0.87], ["Si", 0.1833, 0.4233, 0.8575], ["Si", 0.4503, 0.3036, 0.3975], ["N", 0.1351, 0.4932, 0.8045], ["N", 0.0629, 0.8029, 0.9041], ["N", 0.4579, 0.2951, 0.254], ["N", 0.7422, 0.5094, 0.2653], ["N", 0.9925, 0.4891, 0.2351], ["N", 0.3485, 0.3867, 0.3902], ["N", 0.178, 0.7462, 0.8344], ["N", 0.3489, 0.183, 0.6619], ["N", 0.6322, 0.4903, 0.6655], ["N", 0.9247, 0.9912, 0.8702], ["Si", 0.7133, 0.1089, 0.2768], ["N", 0.4691, 0.5175, 0.8067], ["Si", 0.5226, 0.6472, 0.526], ["N", 0.7068, 0.259, 0.2769], ["Si", 0.9756, 0.6175, 0.6934], ["Si", 0.4579, 0.5672, 0.4031], ["Si", 0.0889, 0.9595, 0.2956], ["N", 0.0787, 0.7348, 0.5316], ["N", 0.6498, 0.8327, 0.5345], ["N", 0.3724, 0.9418, 0.6804], ["N", 0.1644, 0.1566, 0.2947], ["Si", 0.07, 0.2473, 0.3139], ["N", 0.3326, 0.1312, 0.4093], ["Si", 0.7459, 0.4022, 0.8152], ["Si", 0.9737, 0.8028, 0.4049], ["N", 0.6548, 0.424, 0.7645], ["N", 0.0727, 0.7365, 0.6455], ["Si", 0.4107, 0.7997, 0.4085], ["N", 0.077, 0.2562, 0.5643], ["Si", 0.6738, 0.5542, 0.6014], ["N", 0.3193, 0.5369, 0.8916], ["N", 0.2722, 0.9933, 0.2807], ["N", 0.6232, 0.0792, 0.496], ["Si", 0.9909, 0.3597, 0.5721], ["N", 0.9628, 0.8059, 0.8157], ["N", 0.0686, 0.1513, 0.6775], ["Si", 0.2879, 0.2087, 0.8533], ["Si", 0.8094, 0.9413, 0.8141], ["N", 0.5229, 0.9533, 0.2864], ["Si", 0.7041, 0.8229, 0.3855], ["Si", 0.9691, 0.4155, 0.8293], ["N", 0.6833, 0.7098, 0.6277], ["N", 0.4091, 0.3372, 0.8943], ["Si", 0.9842, 0.1714, 0.8559], ["Si", 0.2122, 0.6647, 0.7847], ["N", 0.8211, 0.3281, 0.4229], ["N", 0.1009, 0.5239, 0.5898], ["Si", 0.1863, 0.3085, 0.4186], ["Si", 0.327, 0.6016, 0.3093], ["Si", 0.7112, 0.658, 0.6914], ["N", 0.8703, 0.6933, 0.716], ["Si", 0.6808, 0.5218, 0.3978], ["Si", 0.8905, 0.0414, 0.6989], ["N", 0.5854, 0.285, 0.5335], ["Si", 0.3473, 0.8869, 0.3035], ["N", 0.903, 0.2575, 0.6237], ["Si", 0.5829, 0.8354, 0.2785], ["N", 0.6215, 0.6185, 0.8971], ["N", 0.0454, 0.2083, 0.3804], ["N", 0.4933, 0.0572, 0.5971], ["Si", 0.7004, 0.867, 0.602], ["Si", 0.1185, 0.6943, 0.5875], ["Si", 0.8928, 0.4701, 0.3893], ["N", 0.3332, 0.0127, 0.5049], ["N", 0.9535, 0.4858, 0.3288], ["Si", 0.241, 0.9555, 0.3901], ["N", 0.714, 0.9564, 0.2353], ["Si", 0.8066, 0.264, 0.673], ["N", 0.8783, 0.9376, 0.7511], ["N", 0.3345, 0.2695, 0.5099], ["N", 0.3, 0.7627, 0.5954], ["N", 0.1761, 0.4053, 0.4703], ["N", 0.1638, 0.2547, 0.8411], ["N", 0.6307, 0.6421, 0.3854], ["Si", 0.7607, 0.1565, 0.7735], ["Si", 0.2945, 0.5844, 0.4865], ["N", 0.4708, 0.6588, 0.2685], ["N", 0.3511, 0.5793, 0.5478], ["N", 0.8958, 0.5222, 0.8467], ["Si", 0.4578, 0.1172, 0.656], ["N", 0.3455, 0.5659, 0.6566], ["Si", 0.1976, 0.8412, 0.6931], ["Si", 0.9681, 0.8459, 0.7511], ["N", 0.4018, 0.2163, 0.8021], ["N", 0.1281, 0.6899, 0.7328], ["Si", 0.6683, 0.9526, 0.4824], ["N", 0.7153, 0.8753, 0.3225], ["N", 0.3504, 0.8946, 0.3716], ["N", 0.5737, 0.5308, 0.5466], ["N", 0.5614, 0.8536, 0.6379], ["N", 0.3933, 0.742, 0.7814], ["N", 0.1747, 0.4357, 0.3021], ["Si", 0.502, 0.1334, 0.825], ["N", 0.1305, 0.8774, 0.4431], ["Si", 0.1926, 0.1041, 0.6868], ["Si", 0.309, 0.1613, 0.2738], ["N", 0.8058, 0.5282, 0.5831], ["Si", 0.2786, 0.5967, 0.6035], ["Si", 0.7913, 0.2195, 0.4731], ["H", 0.0143, 0.5282, 0.1991], ["H", 0.4544, 0.3785, 0.2384], ["H", 0.4465, 0.6302, 0.2307], ["H", 0.7129, 0.9587, 0.1961], ["H", 0.661, 0.5935, 0.928], ["H", 0.4959, 0.3268, 0.8985], ["H", 0.6788, 0.2643, 0.8877], ["H", 0.6577, 0.7232, 0.8962]]}, "definitions": "The barrier for holes is the channel's valence edge less the insulator's, and that for electrons is the insulator's conduction edge less the channel's. By our own rule, the glass's valence edge passes over one filled level for every 20 anions, which in oxides usually puts it 0.2 to 0.7 eV under the highest, and with nitrogen can put it further. Its conduction edge passes over up to as many empty levels that are spread over fewer than ten atoms.", "run_times": ["r²SCAN and HSE06 on the channel in our DFT code, 2 runs (3 to 12 atoms): 22 to 28 s each on 16 vCPUs (AMD EPYC, Intel Xeon).", "melt, quench and vibrations of the glass with PET-MAD, 6 runs (133 atoms): 1,193 to 2,616 s each on 4 vCPUs (AMD EPYC, Intel Xeon).", "r²SCAN relaxation of the glass in our DFT code, 4 runs (133 atoms): 79 to 290 s each on 16 vCPUs (AMD EPYC, Intel Xeon).", "levels of the glass in our DFT code, once with HSE06 and twice with dielectric-dependent PBE0, 4 runs (133 atoms): 159 to 554 s each on 16 vCPUs (AMD EPYC).", "r²SCAN relaxation of the glass in our DFT code, with no result, 2 runs: 426 to 489 s each on 16 vCPUs (AMD EPYC, Intel Xeon).", "melt and quench of the film with PET-MAD, 16 runs (160 atoms): 2,621 to 3,256 s each on 4 vCPUs (AMD EPYC).", "relaxation of the sheet on the film with PET-MAD and D3, 16 runs (196 atoms): 550 to 832 s each on 4 vCPUs (AMD EPYC).", "r²SCAN+rVV10 relaxation of the stack in our DFT code, 16 runs (196 atoms): 64 to 168 s each on 16 vCPUs (AMD EPYC, Intel Xeon)."]}